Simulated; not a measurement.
{"formula": "Pd2Pt9In", "space_group": "P4/mmm", "property": "optical response and colour of a metal", "method": {"name": "r²SCAN", "program": "dft", "known_error": "In our tests on 21 metals, its reflectance near 633 nm missed the measured one by 4 percentage points in the median, but by 19 to 28 in copper, TiN and AuAl₂, and in an earlier test by 38 in VN."}, "notes": ["The spectrum is that of independent particles, without local fields or spin–orbit coupling. The free electrons' damping isn't calculated, but taken as 0.1 eV. The transitions between bands are smeared by 0.1 eV, and their lifetimes, which would smooth peaks and dips, are left out.", "A reflectance is a flat surface's at normal incidence, and the colour is that of its mirror reflection in daylight. They and ε are means over polarisations. The film is free-standing and has that mean ε, and the sunlight is AM1.5G. The sphere is far smaller than the wavelength, and a value for a range is a mean over photon energy.", "The lowest plasmon is taken as the first energy at which ε₁ rises through zero with an ε₂ under 2, or under 5 if that zero is sharp."], "structure": {"cell": {"a": 3.954, "c": 11.891}, "sites": [["Pd", "2g", 0, 0, 0.3369], ["Pt", "1c", 0.5, 0.5, 0], ["Pt", "2e", 0, 0.5, 0.5], ["Pt", "2h", 0.5, 0.5, 0.3346], ["Pt", "4i", 0, 0.5, 0.1705], ["In", "1a", 0, 0, 0]], "relaxed_in": "r²SCAN", "starting_structure": "a calculated one from the Alexandria database"}, "values": {"unscreened_plasma_energy_of_free_electrons_eV": 4.93, "least_unscreened_plasma_energy_over_polarisations_eV": 3.82, "polarisation_of_plasmon_and_onset": "across c", "lowest_plasmon_eV": null, "interband_onset_eV": null, "reflectance_percent": {"450 nm": 65, "550 nm": 73, "633 nm": 77, "650 nm": 77}, "permittivity_at_633_nm": {"ε1": -22, "ε2": 22}, "interband_ε2": {"0.5 eV": 155, "0.75 eV": 100, "1 eV": 64, "1.25 eV": 45, "1.5 eV": 34, "2 eV": 21, "3 eV": 11, "5 eV": 4.6}, "plasmonic_quality_−ε1/ε2_at_633_nm": 0.99, "colour_CIELAB": {"L*": 89, "a*": 1, "b*": 6, "C*": 6}, "sunlight_absorbed_by_an_opaque_piece_percent": 24, "daylight_through_a_10_nm_film_percent": 20, "width_of_hyperbolic_range_eV": 0.0, "absorption_of_a_small_sphere_in_water_um2_per_um3": {"400 to 700 nm": 14, "700 to 1350 nm": 2.4}, "mean_interband_ε2_from_800_to_2500_nm": 73}, "ground_state": {"method": "r²SCAN", "program": "dft", "energy_above_hull_meV_per_atom": 8, "magnetic_order": "none"}, "notes_on_the_results": {"notes": ["The free electrons' plasma energy is 4.93 eV (5.4 across c and 3.8 along c). The plasmon is given for light polarised across c, where the crystal conducts best. That polarisation's ε₁ first rises through zero at 5.71 eV, but with an ε₂ of 4.0 that is too damped to count as a plasmon. With such a loss a zero counts only if its width is under a fifth of its energy, and this one's width is 2.90 eV. That polarisation has no plasmon up to 24 eV.", "Up to 8 eV, the mean ε₂ of the transitions between bands has a local peak of 5.2 at 6.8 eV. For light polarised across c, the ε₂ of the transitions between bands is already over 1 at 0.3 eV, the lowest energy that is looked at, so no onset is given.", "At 633 nm, depending on the polarisation, it reflects 77% across c and 75% along c, a contrast of 2 points.", "The absorption of a small sphere of it in water has no strong, clear peak between 0.5 and 5 eV, but rises to 107 μm² per μm³ by 5 eV. The sphere's plasmon needs ε₁ near −3.5 and a small ε₂."]}, "run_times": {"this_property": ["r²SCAN single point with independent-particle optics (12 atoms, 324 k-points, 162-point k-mesh for the optics, 219 bands, k·p interpolation between the k-points): 3.6 min on 4 vCPUs (AMD EPYC)."]}}